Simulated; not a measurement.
{"step": "IrH(PF3)4* + H* → Ir(PF3)4* + H2*", "face": "IrAl(110)", "about": "Part of a network of reactions for the thermal atomic layer deposition of IrAl on itself. The slab was cut from the crystal at rev-vdW-DF2's lattice (a = 3.006 Å), and is 6.5 Å thick, with its lowest 50% of atoms held and Al and Ir outermost. In rev-vdW-DF2 it had the lowest surface energy, by only 1 to 3%, of 8 endings of 5 low-index faces that aren't polar, each in its smallest cell, at chemical potentials midway between those of the film's equilibria with its two neighbouring solids. In rev-vdW-DF2's tests of this slab with Cl, CO and an adatom, a finer k-mesh than the energies' moved an energy of adsorption by up to 0.04 eV (2.2%), a wider cell (where the site was the same) by 0.02 eV (1.0%), and more held layers by 0.08 eV (4.1%), where the percentages are of those energies' mean size.", "method": "Plane-wave PAW DFT in our DFT code. rev-vdW-DF2 made the structures and vibrations, from starts that learned potentials proposed, and r²SCAN+rVV10, optB88-vdW and RPBE are single points on those structures. optB88-vdW is close kin to rev-vdW-DF2, so their agreement shows little, and RPBE has no dispersion, so it binds large fragments too weakly. A star marks what is adsorbed. Each fragment is alone in its cell on a clean face, where a film that grows is crowded and rough. Energies are electronic, with no zero-point energy unless they say so. The slab is Al56Ir56, with its lowest 56 atoms held, in a cell of 1.79 nm² by 27.5 Å, with a dipole correction. Its k-mesh is 2×2 shifted for structures and 2×2 shifted for energies, which are extrapolated from a Gaussian smearing of 0.2 eV. Each energy had a search for lower electronic states. rev-vdW-DF2's also tested for a magnet, and the other methods have spin only where it found one. Wavenumbers are with the slab held still, so by the reduced mass the stretch of a bond to one of its atoms is too low, by up to about half where that atom is much the lighter. Reactants and products are each at their lowest found, and apart, from runs that aren't among those timed here. For a metal complex that any cycle doses, a whole silane, H2, O2, O3 and N2O, that is only among the forms in which it lands from the gas. Atoms count as bonded within 1.22 times the sum of their covalent radii plus 0.1 Å, and hollows of different stacking aren't told apart.", "search": "The learned potential PET-MAD began 36 scans and 80 guesses with the bonds half made, and refined the lowest. Another learned potential climbed from 32 copies of the lowest tops. DFT tried 2 of the lowest paths, and a lower one may exist. Moves between sites and conformers are taken to be faster than the step. One calculator jumped between all these structures, which is the likely cause of any warning on its trajectory's energy.", "known_errors": ["Against 15 barriers of small molecules on Ru, Rh, Ir and NiAl, derived from measurements (three are those of functionals that match molecular beams, one of them RPBE), the mean absolute error was 0.41 eV (46% of the mean size) in rev-vdW-DF2, 0.50 (55%) in r²SCAN+rVV10, 0.35 (39%) in optB88-vdW and 0.16 (18%) in RPBE. On average rev-vdW-DF2 put the 7 from the gas 0.56 eV (77%) too low, the 5 splittings on the surface 0.29 eV (31%) too low and the 3 recombinations 0.28 eV (22%) too high. In rev-vdW-DF2, 29 differences between them of over 0.2 eV (0.87 on average) were 58% off, and 86% had the right sign. So rev-vdW-DF2 missed our pass mark (0.2 eV and 25%, with differences under 50% off and 85% right in sign). RPBE met it. Trends between faces are barely tested. No measured case had a halogen, a precursor or a large ligand, or was on Mo or a silicide.", "In all 26 whole reactions that were checked against tabulated enthalpies (of metal halides, carbonyls and RuO₄), all four methods put the way from the gaseous precursor to the film too far uphill, by a mean 1.6 to 1.9 eV a molecule (47% to 57% of the mean size). Their spread doesn't show this error, and how it's shared among the steps is unknown.", "A random 162 steps were searched again on PET-MAD alone, about three times as hard and from another seed. In rev-vdW-DF2 its top was over 0.1 eV lower (about 14% of a typical barrier) in 24, and that much higher in 11. Only 10 of the lower ones were converged saddles that lead to the products, and those were at most 0.5 eV lower.", "As a test of the program alone, VASP made r²SCAN+rVV10 single points on the same structures for 1099 steps of smaller fragments without spin. Its barriers differed from our DFT code's by a mean 0.004 eV (0.6% of their mean size), and by at most 0.03."], "outcome": "On the lowest proposed path DFT couldn't converge this step's saddle, so the barrier is only an estimate, which may be too high or too low. The top is no stationary point: DFT relaxed it with its reacting coordinates held where PET-MAD's path was highest, and with springs on any other bond within the adsorbate that was about to part. Its distances from the slab were held too, as a first relaxation slid away from that point or was otherwise unsound. ", "reaction_energy_eV": {"rev-vdW-DF2": 0.0, "r²SCAN+rVV10": -0.13, "optB88-vdW": 0.1, "RPBE": 1.23, "range": "1.36 eV, 373% of their mean size (0.23 eV without RPBE)", "signs": "differ"}, "in_rev-vdW-DF2": {"apart": {"IrH(PF3)4*": "no bond to the slab", "H*": "H to 1 Ir", "Ir(PF3)4*": "Ir to 2 Al and 2 Ir; P to 1 Ir (×2); F to 1 Al (×2)", "H2*": "no bond to the slab"}, "at_the_top": {"bonds_to_the_slab_Å": {"H19–Al(s)": [2.0]}, "own_bonds_Å": {"Ir1–P3": 2.24, "F2–P3": 1.57, "P3–F4": 1.58, "P3–F5": 1.57, "Ir1–P7": 2.23, "F6–P7": 1.59, "P7–F8": 1.57, "P7–F9": 1.58, "Ir1–P11": 2.23, "F10–P11": 1.58, "P11–F12": 1.58, "P11–F13": 1.59, "Ir1–P15": 2.21, "F14–P15": 1.57, "P15–F16": 1.58, "P15–F17": 1.57}, "bader_charge_e": -0.48, "bader_charges_e": {"Ir1": -0.3, "F2": -0.79, "P3": 2.42, "F4": -0.82, "F5": -0.81, "F6": -0.83, "P7": 2.4, "F8": -0.79, "F9": -0.81, "F10": -0.82, "P11": 2.4, "F12": -0.79, "F13": -0.82, "F14": -0.79, "P15": 2.47, "F16": -0.79, "F17": -0.79}, "work_function_eV": {"clean": 5.18, "with_it": 5.12}, "largest_move_of_a_slab_atom_Å": 0.13, "wavenumbers_cm-1": "33i 21i 6 8 17 29 46 49 52 54 58 64 91 94 112 142 171 176 183 193 211 213 214 222 225 250 254 275 323 328 344 350 354 360 369 377 397 482 483 489 505 650 766 775 795 800 815 818 824 826 832 841 866 875 1010 1059 1918"}}, "notes": ["IrH(PF3)4* is taken as it lands from the gas, with no full bond from its Ir to the slab. A form with one may be much lower, and may be the one in which it lands on another face.", "Whatever has over nine atoms other than H is in a wider cell than the rest. Each energy is taken against its own cell's clean slab."], "run_times": ["a search for a fragment's poses with the learned potential PET-MAD (130 atoms): 1,230 s on 16 vCPUs (Intel Xeon).", "a search for a step's saddles with the learned potential PET-MAD (131 atoms): 5,308 s on 16 vCPUs (Intel Xeon).", "rev-vdW-DF2 search for a saddle and its ends in our DFT code, with the learned potential PET-MAD choosing the steps (131 atoms): 10,320 s on 16 vCPUs (AMD EPYC).", "rev-vdW-DF2 relaxation of a slab in our DFT code (112 atoms): 81 s on 16 vCPUs (AMD EPYC).", "rev-vdW-DF2 single point on a slab in our DFT code, with a search for lower electronic states, 3 runs (112 to 131 atoms): 55 to 534 s each on 16 vCPUs (AMD EPYC).", "r²SCAN+rVV10 single point on a slab in our DFT code, with a search for lower electronic states, 2 runs (112 to 131 atoms): 184 to 202 s each on 16 vCPUs (AMD EPYC).", "optB88-vdW single point on a slab in our DFT code, with a search for lower electronic states, 2 runs (112 to 131 atoms): 69 to 88 s each on 16 vCPUs (AMD EPYC).", "RPBE single point on a slab in our DFT code, with a search for lower electronic states, 2 runs (112 to 131 atoms): 48 to 50 s each on 16 vCPUs (AMD EPYC).", "searches for saddles and their ends with a learned potential, and not DFT (131 atoms): 50 s on one shared H100.", "rev-vdW-DF2 relaxation of a held top in our DFT code, with the learned potential PET-MAD choosing the steps (131 atoms): 165 s on 16 vCPUs (Intel Xeon).", "rev-vdW-DF2 force constants of an adsorbate by finite differences in our DFT code, 4 runs (131 atoms): 769 to 1,939 s each on 16 vCPUs (AMD EPYC, Intel Xeon)."]}